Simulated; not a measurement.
{"formula": "MgRu3B4", "space_group": "Cmcm", "property": "electric field gradients and quadrupole couplings", "method": {"name": "r²SCAN", "program": "dft", "known_error": "In our tests on 74 crystals, 83 quadrupole couplings of various elements lay typically 10% from the measured ones, and within 25% four times in five, though small ones can be far off."}, "notes": ["The gradients are for atoms at rest. Vzz is the tensor's principal value of largest size. A coupling is the size of eQVzz/h, for the isotope's tabulated quadrupole moment Q (Stone, IAEA, INDC(NDS)-0833, 2021). A site's number counts its element's sites in the structure's order."], "caution": "Some of these results are doubtful; see the notes after them.", "structure": {"cell": {"a": 2.893, "b": 11.776, "c": 9.685}, "sites": [["Mg", "4a", 0, 0, 0], ["Ru", "4c", 0, 0.4801, 0.25], ["Ru", "8f", 0, 0.3032, 0.6069], ["B", "4c", 0, 0.1226, 0.25], ["B", "4c", 0, 0.843, 0.25], ["B", "8f", 0, 0.3369, 0.1118]], "relaxed_in": "r²SCAN", "starting_structure": "a guess, made by putting other elements into another crystal's structure, and relaxing or resizing it with learned potentials"}, "values": {"sites": {"Mg": {"Vzz_1e21_V_per_m2": 1.01, "asymmetry": 0.28, "isotope": "25Mg", "quadrupole_coupling_size_MHz": 4.85, "highest_NQR_line_MHz": 1.43}, "Ru1": {"Vzz_1e21_V_per_m2": -0.53, "asymmetry": 0.66, "isotope": "101Ru", "quadrupole_coupling_size_MHz": 5.88, "highest_NQR_line_MHz": 1.65}, "Ru2": {"Vzz_1e21_V_per_m2": -5.73, "asymmetry": 0.09, "isotope": "101Ru", "quadrupole_coupling_size_MHz": 63.7, "highest_NQR_line_MHz": 19.1}, "B1": {"Vzz_1e21_V_per_m2": 0.3, "asymmetry": 0.44, "Vzz_axis": "along b", "isotope": "11B", "quadrupole_coupling_size_MHz": 0.294, "highest_NQR_line_MHz": 0.152}, "B2": {"Vzz_1e21_V_per_m2": -1.07, "asymmetry": 0.1, "Vzz_axis": "along b", "isotope": "11B", "quadrupole_coupling_size_MHz": 1.05, "highest_NQR_line_MHz": 0.527}, "B3": {"Vzz_1e21_V_per_m2": -1.08, "asymmetry": 0.37, "Vzz_axis": "towards a neighbouring Ru", "isotope": "11B", "quadrupole_coupling_size_MHz": 1.06, "highest_NQR_line_MHz": 0.541}}}, "ground_state": {"method": "r²SCAN", "program": "dft", "energy_above_hull_meV_per_atom": 17, "magnetic_order": "none"}, "notes_on_the_results": {"notes": ["By Löwdin's projections, B1's p orbital along the axis of Vzz holds 0.82 electrons, and the two across it 0.90 each on average; B2's p orbital along the axis of Vzz holds 0.96 electrons, and the two across it 0.75 each on average; B3's p orbital along the axis of Vzz holds 0.94 electrons, and the two across it 0.79 each on average. These counts move charge from anions to cations, so they compare only between sites with like neighbours, and to about 0.03 electron. In our tests such counts followed large changes of a gradient, but not always those of about 10%.", "At Mg, Ru1 and Ru2, a coarser mesh of k-points may change the gradient by up to a quarter, or by 0.04 × 10²¹ V/m² where it is small."]}, "run_times": {"this_property": ["r²SCAN single point with electric field gradients, 2 runs (16 atoms): 10 s (640 k-points) and 19 s (1,500 k-points) on 16 vCPUs (AMD EPYC).", "r²SCAN single point (16 atoms, 640 k-points): 19 s on 16 vCPUs (AMD EPYC).", "Together these used 13 vCPU-minutes."]}}